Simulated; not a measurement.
{"material": "amorphous Si₂₉In₂₀Te₅₁", "nominal_atomic_percent": {"In": 20.0, "Si": 29.0, "Te": 51.0}, "how_its_cells_were_made": "A learned potential (a NEP) cooled 6 melts of about 100 atoms (starting temperature 1200 K) at 0.7 K/ps, under 0.3 GPa, and another, PET-MAD, annealed them. VASP, in r²SCAN+rVV10 without spin, then relaxed each glass's atoms and volume at 0 K. The melts were cooled under a load, which was chosen to bring six trial glasses near their measured densities. So fast a quench leaves more disorder than a real glass has, and the composition may really crystallise or unmix.", "cell": "Number 2 of 6. One cell's values scatter about the glass's.", "atoms_in_the_cell": {"In": 20, "Si": 29, "Te": 51}, "structure": {"method": "A learned potential's quench, last relaxed in r²SCAN+rVV10 by our DFT code.", "cubic_cell_side_angstrom": 14.944, "positions_angstrom": {"In": [[11.6, 13.6, 6.81], [11.96, 14.05, 2.45], [7.04, 11.86, 10.93], [10.01, 12.07, 12.32], [6.15, 0.63, 9.54], [12.31, 14.02, 9.5], [14.11, 2.58, 9.69], [12.08, 2.27, 2.71], [2.8, 11.34, 3.37], [14.09, 9.38, 3.61], [13.94, 11.95, 12.07], [14.41, 13.84, 6.46], [2.52, 1.37, 3.59], [0.38, 0.24, 12.53], [3.68, 13.49, 7.0], [0.57, 10.51, 9.21], [7.98, 12.29, 4.51], [2.79, 0.84, 0.82], [5.94, 1.76, 2.98], [2.1, 10.08, 13.51]], "Si": [[0.2, 8.4, 12.24], [10.04, 9.62, 6.04], [4.83, 2.76, 6.6], [11.57, 2.72, 6.91], [10.07, 4.48, 6.45], [0.6, 3.92, 13.7], [0.28, 12.85, 0.91], [8.64, 5.9, 2.32], [10.13, 7.2, 3.55], [6.51, 6.48, 3.12], [8.52, 8.62, 4.54], [13.79, 3.26, 6.16], [8.2, 3.84, 5.21], [6.62, 5.58, 5.4], [6.38, 7.87, 13.9], [6.01, 5.53, 14.15], [5.68, 6.26, 10.44], [11.65, 7.97, 6.69], [8.69, 13.4, 0.46], [5.63, 4.78, 7.44], [12.83, 7.16, 0.24], [6.34, 14.46, 13.58], [5.97, 8.75, 2.8], [0.11, 6.58, 0.83], [9.26, 6.03, 0.09], [7.54, 12.15, 7.2], [11.27, 6.12, 5.27], [7.25, 4.84, 9.24], [9.17, 5.76, 8.19]], "Te": [[12.22, 14.22, 12.3], [4.97, 5.03, 1.52], [0.15, 14.93, 9.15], [14.47, 12.25, 3.3], [3.36, 3.75, 4.85], [7.64, 2.71, 10.55], [5.3, 11.5, 8.15], [10.63, 0.95, 5.39], [5.85, 8.6, 11.5], [4.78, 9.44, 4.83], [10.76, 12.05, 0.45], [10.89, 11.69, 4.82], [2.76, 12.92, 0.41], [12.58, 7.98, 12.84], [0.14, 4.05, 1.25], [14.34, 0.21, 0.64], [4.53, 4.87, 12.21], [3.65, 1.19, 8.26], [6.56, 12.19, 14.73], [11.12, 7.16, 9.08], [8.34, 14.55, 2.73], [8.39, 14.1, 8.59], [12.74, 10.9, 9.76], [13.53, 3.25, 12.38], [7.66, 7.41, 6.89], [8.05, 10.26, 2.43], [1.46, 6.43, 13.58], [8.81, 0.05, 13.35], [8.88, 8.37, 14.15], [14.19, 10.87, 14.66], [3.95, 6.3, 8.57], [0.68, 7.75, 9.85], [4.19, 14.05, 4.34], [1.35, 8.03, 2.44], [4.86, 14.06, 11.58], [8.16, 4.3, 13.64], [7.11, 1.7, 6.07], [1.71, 12.09, 11.27], [11.71, 8.69, 2.06], [1.47, 11.73, 6.72], [11.56, 5.0, 0.31], [0.25, 4.38, 7.88], [13.32, 4.97, 4.31], [2.54, 2.41, 13.37], [14.01, 8.78, 6.36], [8.85, 3.42, 2.78], [4.7, 8.97, 0.54], [14.69, 1.29, 4.66], [5.58, 1.46, 14.9], [9.09, 10.41, 8.24], [11.32, 2.22, 9.35]]}}, "density": {"method": "The volume that VASP's r²SCAN+rVV10 gave after the learned potential's quench.", "known_error": "It was about 4% under the measured density in 32 chalcogenide glasses and films.", "g_per_cm3": 4.79}, "thermal_conductivity": {"method": "Calculated by the harmonic theory of Allen and Feldman, in r²SCAN+rVV10 without spin, by our plane-wave PAW DFT code. That relaxed the cell's atoms again at its volume, to 0.003 eV/Å, and found its force constants by perturbation theory, at 300 eV and Γ. They were interpolated to 4×4×4 wavevectors, with the long-ranged forces of the Born charges. A mode's diffusivity sums its couplings to the others by the heat flux, and we gave that sum's delta function a Gaussian's standard deviation of 0.34 meV, which is four spacings of the lower half of the modes. The modes have Bose–Einstein statistics, and the structure is frozen at every temperature. Anharmonicity, the long free paths of sound waves, any electrons' heat and a film's interfaces are left out.", "known_error": "It usually reads low, and it failed its check on changes. For about 35 chalcogenide glasses and films at room temperature, it gave a median of about 0.75 of the measured value, and 0.6 to 1.15 for eight in ten. Most bulk selenides read about 0.7, as did Ge₂Sb₂Te₅, the best-measured film, while one laboratory's films and two Te-rich glasses mostly read high. It followed the changes among bulk Ge–Ga–Se glasses, but among like tellurides it did worse than assuming none. Other temperatures are unchecked, and many such glasses soften or crystallise below 600 K.", "at_300_k_w_per_m_k": 0.122, "along_x_y_and_z_at_300_k_w_per_m_k": [0.114, 0.119, 0.133], "by_temperature_w_per_m_k": {"100 K": 0.113, "150 K": 0.118, "200 K": 0.12, "250 K": 0.121, "300 K": 0.122, "400 K": 0.123, "500 K": 0.123, "600 K": 0.123}}, "dielectric_response": {"method": "Perturbation theory in r²SCAN+rVV10 by our DFT code, on one shifted k-point, with the ions' part from the harmonic modes at Γ. One soft mode can dominate that part in a cell.", "known_error": "These weren't checked against measurements, and defect levels in a quenched cell's gap can inflate them. In 99 chalcogenide cells the electronic constant was a median 6% above that of a method in VASP, and the static one 9%. In this cell, the program warned that the k-points may be too few for this response.", "electronic_dielectric_constant": 11.8, "static_dielectric_constant": 18.2, "mean_born_charges_e": {"In": 2.32, "Si": 1.25, "Te": -1.62}}, "run_times": ["r²SCAN+rVV10 relaxation, perturbation theory with a field and Allen–Feldman sums in our DFT code (100 atoms): 953 s on 16 vCPUs (AMD EPYC)."]}